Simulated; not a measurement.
{"formula": "HfFeIr4Zn2", "space_group": "P4/mmm", "property": "Mössbauer parameters", "of": {"nucleus": "193Ir"}, "method": {"name": "r²SCAN", "program": "dft", "known_error": "These runs use the DFT code's usual PAW data, as the ground state did."}, "notes": ["The hyperfine field rests on the calculated magnetic order, leaves out its orbital and dipolar parts, which can be as large, and isn't given as a value. It has hardly been tested at this nucleus, and may be several times off.", "Spin–orbit coupling is left out, which can move the gradients at and beside Hf and Ir. In our tests it moved some heavy elements' by next to nothing, and Bi's in Bi₂Se₃ by over half.", "The gradients are those of the magnetic state, whose order, uneven filling of the orbitals or slight distortion can give a site a gradient or an asymmetry that the structure's symmetry forbids.", "The remaining notes are on the crystal's structure and ground state.", "r²SCAN puts the magnetic metals Cr, Fe and Co too low in energy beside many of their compounds, so one that has been made can seem unstable, most of all where that element is among its competing phases.", "r²SCAN can give a metal moments that are too large, or that the real one lacks, and can choose the wrong order."], "structure": {"cell": {"a": 4.323, "c": 6.172}, "sites": [["Hf", "1a", 0, 0, 0], ["Fe", "1d", 0.5, 0.5, 0.5], ["Ir", "4i", 0, 0.5, 0.2637], ["Zn", "1b", 0, 0, 0.5], ["Zn", "1c", 0.5, 0.5, 0]], "relaxed_in": "r²SCAN", "starting_structure": "a calculated one from the Open Quantum Materials Database"}, "values": {"sites": {"Ir": {"isomer_shift_mm_per_s": -0.37, "quadrupole_splitting_mm_per_s": -0.49, "Vzz_1e21_V_per_m2": -2.92, "asymmetry": 0.74, "Vzz_axis": "at right angles to c", "contact_hyperfine_field_T": null}}}, "ground_state": {"method": "r²SCAN", "program": "dft", "energy_above_hull_meV_per_atom": 22, "magnetic_order": "ferromagnetic"}, "notes_on_the_results": {"notes": ["The parameters are for atoms at rest. Velocities are for the γ ray of 73 keV. The splitting has the sign of eQVzz, for the ground level's tabulated quadrupole moment Q of +751 mb (Stone, IAEA, INDC(NDS)-0833, 2021).", "At Ir the calculation gives a contact hyperfine field of −53.7 T, counted as positive along the crystal's net spin moment.", "By Löwdin's projections in the DFT code, Ir's d orbitals hold 8.23 electrons, and dxy + dx²−y² − (dxz + dyz)/2 − dz² is 0.00, with z along the axis of Vzz. These counts move charge from anions to cations, so they compare only between sites with like neighbours, and to about 0.03 electron. A positive imbalance makes Vzz more positive, but uneven p orbitals, which aren't counted, often outweigh it.", "The isomer shift is against Ir metal, from the density at the nucleus by a straight line that is fitted to the measured shifts of 7 sites. So few sites make the known error itself unsure, and five of them are complex ions, which we calculated in salts of our own choice."]}, "run_times": {"this_property": ["r²SCAN single point with electric field gradients (8 atoms, 3,528 k-points, spin-polarised): 41 s on 16 vCPUs (Intel Xeon).", "r²SCAN single point with electric field gradients on a coarser k-mesh as a check (8 atoms, 1,694 k-points, spin-polarised): 69 s on 4 vCPUs (Intel Xeon).", "r²SCAN single point (8 atoms, 768 k-points, spin-polarised): 79 s on 4 vCPUs (AMD EPYC).", "Together these used 21 vCPU-minutes."]}}